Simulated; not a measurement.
{"molecule": "Rh(PF3)4", "what": "How tetrakis(trifluorophosphine)rhodium ionises, takes up an electron and breaks into ions, in the gas", "formula": "F12P4Rh", "ligands": {"PF3": "trifluorophosphine"}, "about": "Each species is calculated as one molecule in vacuum, in its lowest form found. Molecules are chosen to fill series, and some have never been made.", "series": ["The ions of M(PF3)4, in the gas", "The ions of Rh(PF3)ₙ, in the gas", "Ions by the loss of PF3 from M(PF3)4, in the gas", "Ions by the loss of PF3 from Rh(PF3)ₙ, in the gas"], "method": {"program": "PySCF 2.15.1, with density fitting. Our own code converges most of its orbitals, by direct minimisation, moves the atoms, and does some of its sums in a faster order.", "structures": "Relaxed in ωB97X-D3(BJ) and def2-TZVP (def2-SVP on C and H past 12 atoms), with core potentials beyond Kr, and with diffuse s and p functions for an anion. Differences of its forces gave the harmonic vibrations. Hirshfeld's charges and spins rest on spherical, spin-restricted Hartree–Fock atoms in their ground configurations, with fractional fillings.", "search": "A neutral's shapes, conformers and spins were searched with the learned potential OrbMol-v2, and then with DFT. Each ion was relaxed in its likely spins, first in def2-SVP, from the neutral's structure, from forms that the potential proposed and, with up to 8 atoms, from stretched and bent ones. It's the lowest form that any start reached, even if its bonds changed. Other isomers weren't searched for, and may lie lower.", "energies": "Differences of single points on those structures, with all electrons and scalar relativity (X2C), in x2c-TZVPPall with diffuse s, p and d functions (on H, x2c-TZVPall with a diffuse s). Each electronic state is the lowest found in ωB97X-D3(BJ), and the other methods start from it. Open shells are unrestricted, and so is a singlet where that was found to lower it. The main method is ωB97M-V, whose VV10 term is added after convergence, and B2GP-PLYP is a double hybrid. Each species has the spin that is lowest in ωB97M-V, unless all three other functionals put another lower. PBE0, and r²SCAN more so, tend to spread a hole or an extra electron too widely, which makes such ions too stable. An anion counts only if it holds its electron, in ωB97M-V and at its own structure, since the energy of one that doesn't depends on the basis.", "shared_terms": "Every method's value includes the same spin–orbit shift, from two-component X2C with Boettger's screening, in a split-valence basis, with 30% exact and 70% non-collinear Slater exchange, whose spin part is scaled where a transition metal's spin would otherwise change. In tests that scaling itself lowered a state by up to 0.14 eV (2% of an ionisation energy), and which states had it isn't recorded. The shift can also miss much of a degenerate level's lowering, which matters most in small radicals of heavy metals. Adiabatic values and thresholds are for 0 K, with the same unscaled zero-point energies. Vertical ones have none. An affinity is positive where the anion lies below the neutral.", "neutrals_whose_search_was_refined_in_PBE0-D3(BJ)_in_dft": ["Rh(PF3)4", "PF3"]}, "checks_against_measurements": ["On 24 measured vertical ionisation energies of transition metals' compounds (d⁰ and d¹⁰ halides and oxides, metallocenes and two carbonyls), ωB97M-V is off by a mean of 0.22 eV (2.3%), which passes the limit of 5% that was set beforehand, as do its trends. It had no case like this one, so this counts as unchecked.", "On 23 measured adiabatic ionisation energies of transition metals' compounds (small oxides, carbonyls, Cp compounds and three monofluorides), ωB97M-V is off by a mean of 0.22 eV (2.9%), which passes the limit of 5% that was set beforehand, as do its trends. It had no case like this one, so this counts as unchecked.", "On 36 measured adiabatic electron affinities of transition metals' compounds (mostly oxides and carbonyls, with only two halides), ωB97M-V is off by a mean of 0.20 eV (9.8%), which passes the limit of 12% that was set beforehand, as do its trends. It had no case like this one, so this counts as unchecked.", "On 14 measured vertical detachment energies (two thirds of them of metal halides' closed-shell anions), ωB97M-V is off by a mean of 0.13 eV (2.7%), but that is too few to judge. It gave no value for 1 more. Its mean signed error is -2.0%, and its largest is 0.22 eV. Its differences between related molecules are 17% off, and 5 of the 5 that are clearly not zero have the right sign. The other methods' mean errors are PBE0-D3(BJ) 11.1% on 14, r²SCAN-D4 15.0% on 14, B2GP-PLYP-D3(BJ) 5.4% on 14, CCSD(T) 1.2% on 14.", "On 16 measured thresholds of dissociative ionisation (of halomethanes, three hydrides and three carbonyls), ωB97M-V is off by a mean of 0.25 eV (2.1%), which passes the limit of 3% that was set beforehand, as do its trends. It had no case like this one, so this counts as unchecked.", "Vertical affinities and the other thresholds have no check of their own."], "check_of_the_search": "120 of these molecules, of up to 25 atoms, were drawn at random and calculated again from other starts, with twice the search. Of 63 main-group ones, 59 kept their ionisation energies and adiabatic affinity within 0.05 eV (about 0.5% of an ionisation energy), and in 1 a value changed by over 0.2 eV or only one search found the ion. Of 57 with a transition metal, 54 kept their ionisation energies and adiabatic affinity within 0.05 eV (about 0.5% of an ionisation energy), and in none a value changed by over 0.2 eV or only one search found the ion.", "check_in_a_second_code": "Psi4 1.11 repeated ωB97M-V's single points for 56 small molecules drawn at random, from its own first guess and with no search for the electronic state. Of 99 adiabatic ionisation energies and affinities, 88 agree within 0.02 eV (about 0.2% of an ionisation energy, or 1% of an affinity), and 9 differ by over 0.1 eV. In 8 of those Psi4's total energies are the higher, as they would be if it stopped in a higher state. The median difference is 0.3 meV. ", "doubts": ["Some of these results are doubtful; see the notes after them."], "ionisation": {"vertical_ionisation_energy": {"eV": {"ωB97M-V": 8.13, "PBE0-D3(BJ)": 8.12, "r²SCAN-D4": 8.04, "B2GP-PLYP-D3(BJ)": 8.27}, "agreement": "They agree on its sign, and span 0.23 eV (3% of ωB97M-V's).", "of_which_eV": {"spin–orbit": 0.0}}, "adiabatic_ionisation_energy": {"eV": {"ωB97M-V": 6.82, "PBE0-D3(BJ)": 6.89, "r²SCAN-D4": 6.94, "B2GP-PLYP-D3(BJ)": 6.95}, "agreement": "They agree on its sign, and span 0.13 eV (2% of ωB97M-V's).", "of_which_eV": {"zero-point": 0.07, "spin–orbit": 0.0}}, "the_ion's_relaxation_from_the_neutral's_structure_in_ωB97M-V_eV": -1.38, "the_orbital_that_is_emptied_in_ωB97M-V": {"percent_on": {"Rh 4d": 29, "P 3p": 28, "P 3s": 19, "F 2p": 12, "beyond the free atoms' filled and partly filled shells": 10}, "rms_radius_Å": 2.0, "without_that_electron_it_is_a": "singlet"}}, "attachment": {"vertical_electron_affinity": {"eV": {"ωB97M-V": 2.81, "PBE0-D3(BJ)": 2.74, "r²SCAN-D4": 2.68, "B2GP-PLYP-D3(BJ)": 3.13}, "agreement": "They agree on its sign, and span 0.45 eV (16% of ωB97M-V's).", "of_which_eV": {"spin–orbit": 0.0}}, "adiabatic_electron_affinity": {"eV": {"ωB97M-V": 3.88, "PBE0-D3(BJ)": 3.78, "r²SCAN-D4": 3.8, "B2GP-PLYP-D3(BJ)": 4.14}, "agreement": "They agree on its sign, and span 0.36 eV (9% of ωB97M-V's).", "of_which_eV": {"zero-point": 0.03, "spin–orbit": 0.0}}, "anion's_vertical_detachment_energy": {"eV": {"ωB97M-V": 4.84, "PBE0-D3(BJ)": 4.79, "r²SCAN-D4": 4.71, "B2GP-PLYP-D3(BJ)": 5.26}, "agreement": "They agree on its sign, and span 0.55 eV (11% of ωB97M-V's).", "of_which_eV": {"spin–orbit": 0.0}}, "the_ion's_relaxation_from_the_neutral's_structure_in_ωB97M-V_eV": -1.05, "the_extra_electron's_orbital_in_the_relaxed_anion_in_ωB97M-V": {"percent_on": {"Rh 4d": 44, "P 3p": 24, "P 3s": 14, "F 2p": 10, "beyond the free atoms' filled and partly filled shells": 6}, "rms_radius_Å": 1.8, "without_that_electron_it_is_a": "doublet"}}, "breaking": {"a_threshold_is": "The least energy that an electron has to bring, for two parts at rest in their lowest forms. An ion can appear later than that, since no barrier or rate of breaking is calculated, and attachment happens only at the molecule's resonances, which aren't calculated either. A negative threshold means that the step gives out energy. To break a bond into neutrals or an ion pair, an electron usually has to excite the molecule first, which can take several eV more than the energy given. Only the breaks that are listed were calculated, and another, such as one within a ligand or the loss of H2 or HX, may need less.", "breaks": [{"parts": [{"species": "Rh(PF3)3", "name": "tris(trifluorophosphine)rhodium", "spins": {"Rh(PF3)3": "doublet", "Rh(PF3)3⁺": "singlet", "Rh(PF3)3⁻": "singlet"}, "in_ωB97M-V_eV": {"adiabatic ionisation energy": 7.32, "adiabatic electron affinity": 3.15}}, {"species": "PF3", "name": "phosphorus trifluoride", "spins": {"PF3": "singlet", "PF3⁺": "doublet", "PF3⁻": "doublet"}, "in_ωB97M-V_eV": {"adiabatic ionisation energy": 11.4, "adiabatic electron affinity": -0.36}}], "thresholds": [{"bond dissociation energy at 0 K": "Rh(PF3)4 → Rh(PF3)3 + PF3", "eV": {"ωB97M-V": 1.22, "PBE0-D3(BJ)": 1.38, "r²SCAN-D4": 1.46, "B2GP-PLYP-D3(BJ)": 1.48}, "agreement": "They agree on its sign, and span 0.26 eV (21% of ωB97M-V's).", "of_which_eV": {"zero-point": -0.06, "spin–orbit": 0.0}}, {"dissociative ionisation": "e⁻ + Rh(PF3)4 → Rh(PF3)3⁺ + PF3 + 2 e⁻", "eV": {"ωB97M-V": 8.53, "PBE0-D3(BJ)": 8.72, "r²SCAN-D4": 8.83, "B2GP-PLYP-D3(BJ)": 8.9}, "agreement": "They agree on its sign, and span 0.37 eV (4% of ωB97M-V's).", "of_which_eV": {"zero-point": 0.0, "spin–orbit": 0.0}, "dissociation_energy_of_Rh(PF3)4⁺_into_these_in_ωB97M-V_eV": 1.71}, {"dissociative ionisation": "e⁻ + Rh(PF3)4 → Rh(PF3)3 + PF3⁺ + 2 e⁻", "eV": {"ωB97M-V": 12.62, "PBE0-D3(BJ)": 12.56, "r²SCAN-D4": 12.48, "B2GP-PLYP-D3(BJ)": 12.74}, "agreement": "They agree on its sign, and span 0.26 eV (2% of ωB97M-V's).", "of_which_eV": {"zero-point": -0.03, "spin–orbit": 0.0}, "dissociation_energy_of_Rh(PF3)4⁺_into_these_in_ωB97M-V_eV": 5.79}, {"dissociative attachment": "e⁻ + Rh(PF3)4 → Rh(PF3)3⁻ + PF3", "eV": {"ωB97M-V": -1.93, "PBE0-D3(BJ)": -1.75, "r²SCAN-D4": -1.73, "B2GP-PLYP-D3(BJ)": -2.01}, "agreement": "They agree on its sign, and span 0.28 eV (15% of ωB97M-V's).", "of_which_eV": {"zero-point": -0.1, "spin–orbit": 0.0}, "dissociation_energy_of_Rh(PF3)4⁻_into_these_in_ωB97M-V_eV": 1.95}, {"dissociative attachment": "e⁻ + Rh(PF3)4 → Rh(PF3)3 + PF3⁻", "eV": {"ωB97M-V": 1.58, "PBE0-D3(BJ)": 1.58, "r²SCAN-D4": 1.62, "B2GP-PLYP-D3(BJ)": 1.83}, "agreement": "They agree on its sign, and span 0.25 eV (16% of ωB97M-V's).", "of_which_eV": {"zero-point": -0.14, "spin–orbit": 0.0}, "dissociation_energy_of_Rh(PF3)4⁻_into_these_in_ωB97M-V_eV": 5.46}, {"ion pair": "e⁻ + Rh(PF3)4 → Rh(PF3)3⁺ + PF3⁻ + e⁻", "eV": {"ωB97M-V": 8.89, "PBE0-D3(BJ)": 8.93, "r²SCAN-D4": 9.0, "B2GP-PLYP-D3(BJ)": 9.24}, "agreement": "They agree on its sign, and span 0.35 eV (4% of ωB97M-V's).", "of_which_eV": {"zero-point": -0.08, "spin–orbit": 0.0}}]}], "notes": ["In ωB97M-V the lowest dissociative ionisation here is e⁻ + Rh(PF3)4 → Rh(PF3)3⁺ + PF3 + 2 e⁻, at 8.53 eV. It's the lowest in the other methods too.", "In ωB97M-V the lowest dissociative attachment here is e⁻ + Rh(PF3)4 → Rh(PF3)3⁻ + PF3, at -1.93 eV. It's the lowest in the other methods too."]}, "structures": [{"species": "Rh(PF3)4", "spin": "doublet", "⟨S²⟩_in_ωB97M-V": 0.75, "in_ωB97X-D3(BJ)": {"parts": [{"part": "Rh", "count": 1, "Hirshfeld_charge_e": -0.04, "Hirshfeld_spin": 0.47}, {"part": "PF3", "count": 4, "distances_Å": {"Rh–P": 2.212}, "Hirshfeld_charge_e": 0.02, "Hirshfeld_spin": 0.14}], "angles_degrees": {"P–Rh–P": [98, 99, 131, 139]}, "zero_point_energy_eV": 1.156, "atoms_Å": "Rh 0.000 0.000 0.000; F 0.457 1.598 -2.819; P 0.357 0.177 -2.176; F 1.654 -0.435 -2.794; F -0.675 -0.451 -3.166; F 1.148 -2.986 -0.613; P 0.037 -2.199 0.155; F 0.241 -2.837 1.568; F -1.187 -3.061 -0.293; F -2.320 1.790 1.450; P -1.618 0.394 1.459; F -1.315 0.311 2.989; F -2.896 -0.505 1.439; F 2.930 1.388 0.198; P 1.448 1.518 0.680; F 1.249 3.033 0.347; F 1.719 1.668 2.213"}}, {"species": "Rh(PF3)4⁺", "spin": "singlet", "spins_relaxed": ["singlet", "triplet"], "starts_relaxed": {"by the learned potential": 22, "by DFT": 4}, "in_ωB97X-D3(BJ)": {"parts": [{"part": "Rh", "count": 1, "Hirshfeld_charge_e": 0.0}, {"part": "PF3", "count": 4, "distances_Å": {"Rh–P": 2.254}, "Hirshfeld_charge_e": 0.25}], "angles_degrees": {"P–Rh–P": [90, 173, 174]}, "zero_point_energy_eV": 1.222, "atoms_Å": "Rh 0.000 0.000 0.000; F 1.217 1.266 -2.745; P 0.931 -0.080 -2.051; F 2.290 -0.785 -2.181; F 0.107 -0.793 -3.138; F 0.110 -3.038 -1.172; P -0.704 -2.128 -0.231; F -0.710 -2.978 1.053; F -2.131 -2.345 -0.754; F -1.751 1.546 2.243; P -1.134 0.169 1.941; F -0.362 -0.117 3.237; F -2.365 -0.741 2.111; F 2.364 2.201 -0.147; P 0.915 2.031 0.342; F 0.224 3.238 -0.309; F 1.047 2.506 1.802"}}, {"species": "Rh(PF3)4⁻", "spin": "singlet", "spins_relaxed": ["singlet", "triplet"], "starts_relaxed": {"by the learned potential": 22, "by DFT": 4}, "in_ωB97X-D3(BJ)": {"parts": [{"part": "Rh", "count": 1, "Hirshfeld_charge_e": -0.13}, {"part": "PF3", "count": 4, "distances_Å": {"Rh–P": 2.165}, "Hirshfeld_charge_e": -0.22}], "angles_degrees": {"P–Rh–P": [109, 110]}, "zero_point_energy_eV": 1.126, "atoms_Å": "Rh 0.000 0.000 0.000; F -2.530 -1.834 1.028; P -1.164 -1.129 1.434; F -0.566 -2.402 2.177; F -1.743 -0.456 2.754; F -0.561 2.573 1.974; P 0.149 2.060 0.647; F 1.554 2.731 0.973; F -0.369 3.259 -0.261; F 2.526 -1.461 -1.519; P 1.986 -0.847 -0.155; F 2.441 -2.079 0.741; F 3.288 0.021 0.132; F -1.543 1.224 -2.635; P -0.973 -0.083 -1.932; F -0.219 -0.620 -3.225; F -2.285 -0.951 -2.165"}}], "notes_on_the_results": {"doubts": ["In B2GP-PLYP-D3(BJ), Rh(PF3)4 at the anion's structure slid away from the electronic state that it started in."]}, "run_times": ["ωB97X-D3(BJ) relaxations of a neutral species, with its vibrations, and its single points in four functionals and with spin–orbit coupling, and its ions at that structure, its Hartree–Fock orbitals and its dipole in small fields, in PySCF, 2 runs (13 to 17 atoms): 2,824 to 6,106 s each on 16 vCPUs (AMD EPYC, Intel Xeon).", "search over the ions' shapes, conformers and spins, with the learned potential OrbMol-v2, 3 runs (4 to 17 atoms): 19 to 56 s each on 4 vCPUs (AMD EPYC).", "ωB97X-D3(BJ) relaxations of a cation, with its vibrations, and its single points in four functionals and with spin–orbit coupling, in PySCF, 2 runs (13 to 17 atoms): 1,867 to 5,291 s each on 16 vCPUs (AMD EPYC).", "ωB97X-D3(BJ) relaxations of an anion, with its vibrations, and its single points in four functionals and with spin–orbit coupling, in PySCF, 2 runs (13 to 17 atoms): 2,353 to 5,543 s each on 16 vCPUs (AMD EPYC).", "search over shapes, conformers and spins, with the learned potential OrbMol-v2 (13 atoms): 26 s on 4 vCPUs (AMD EPYC).", "ωB97X-D3(BJ) relaxations of a neutral species, with its vibrations, and its single points in four functionals and with spin–orbit coupling, and its ions at that structure, its Hartree–Fock orbitals and its dipole in small fields, in PySCF (4 atoms): 63 s on 4 vCPUs (AMD EPYC).", "ωB97X-D3(BJ) relaxations of a cation, with its vibrations, and its single points in four functionals and with spin–orbit coupling, in PySCF (4 atoms): 135 s on 4 vCPUs (AMD EPYC).", "ωB97X-D3(BJ) relaxations of an anion, with its vibrations, and its single points in four functionals and with spin–orbit coupling, in PySCF (4 atoms): 226 s on 4 vCPUs (AMD EPYC)."]}